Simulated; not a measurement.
{"series": "XPS shifts: single H atoms in oxygen vacancies in amorphous InGaZnO₄", "what_changes": "the rate at which its melt was cooled, of whose effect the cells' later ageing undoes a part", "about": "These values are gathered from the members' own records, and the series may have further members that aren't given here. A pair of members is compared in the methods that have both. The methods disagree on it if two put it in opposite orders, each by more than any stated margin, and it's otherwise too close to tell if one is within that margin. Signs are counted likewise. A percentage is null where the mean size is within the margin. Agreement between methods doesn't show that they're right.", "quantities": [{"quantity": "the mean over a film of the Ga 2p shift of a metal with a share of the trapped electrons at charge −1 (with two electrons trapped on metals), with the hole, in eV", "methods_and_checks": ["Plane-wave PAW DFT in VASP 6.6.1, with the potentials In_d, Ga_d_GW, Zn, O and H, at 450 eV, in a periodic amorphous cell of about 72 metal atoms, made self-consistent at the one k-point (¼, ¼, ¼). Each run begins with a rough one in PBEsol, which in a charged cell gives a BRMIX warning, as it starts from neutral atoms. Every run is a single point at a structure that r²SCAN relaxed in our DFT code, in a cell that a learned potential had quenched. A defect's structure is a minimum from a search about one site. It needn't be the lowest there, nor its charge the stable one. The cell has one defect for about 100 O, and a uniform background cancels any charge. Its O are matched to the perfect film's by the least movement, which also names any vacant site, and a distance from the defect is from the nearest of that site and its H. r²SCAN and LAK are meta-GGAs, and HSE06 is a screened hybrid. A shift is a core electron's binding energy, as XPS sees it, less its element's mean in the perfect cell. An initial-state shift has no hole, and is that of the depth of r²SCAN's 1s level, for the metals too. A shift with the hole comes from the cost in total energy of taking an electron from one atom's O 1s, In 3d, Ga 2p or Zn 2p shell and out of the cell, while the valence electrons relax, without spin, and the atoms and the other core electrons are held. That cost less the 1s level's depth is set against its mean over eight O, or two atoms of that metal, drawn at random from the perfect cell, and the difference is added to the initial-state shift. A defect's cell is aligned with the perfect one on the levels of the half of the atoms that lie furthest from the defect. The atoms described are any hydroxyl's O, the nearest metal to any H on metal and, where electrons are trapped, the nearby metal or pair of metals whose spheres gain most s electrons in r²SCAN. Beside an H, those must also match the metals that hold the electrons in our DFT code. If that leaves no O or no metal, the most changed one is added, which is that within 4 Å whose 1s level the defect moves most, up or down. In, Ga and Zn count as bonded to O within 2.65, 2.35 and 2.5 Å, and to H within 2.45, 2.2 and 2.25, and H to O within 1.3. An initial-state shift can have the wrong sign beside a defect: in our first 450 or so defects, r²SCAN's hole added 0.4 to 1.0 eV at a hydroxyl, and took 0.3 to 1.0 eV from a metal with trapped electrons, 0.2 ± 0.1 from a hydride's metal and 0.1 ± 0.2 from an O beside a vacancy. Beside a charged defect that was alone, with no free carriers, the shifts would be roughly 0.2 eV higher for each positive charge and lower for each negative one, which can be 100% of them, and that isn't added. The few drawn atoms leave the zero of the shifts with a hole unsure by about 0.04 eV, or 8% of a shift of 0.5 eV. In five defects' cells, a cutoff of 600 eV or four k-points moved r²SCAN's shifts by at most 0.01 eV, or 2% of their mean size. Between gases, such shifts were within about 5% of those of PySCF with all electrons, though each metal had only two or three gases. No larger cell was tried, and no second code has repeated a film. Against hydroxyls' measured O 1s shifts in eight crystalline hydroxides and oxyhydroxides, r²SCAN's were 14% (0.16 eV) off on average, mostly too small, which passes our bar of 25%. LAK's and HSE06's were 12% off. In amorphous InGaZnO₄, ZnGa₂O₄ and ZnAl₂O₄, seven separations of O 1s from a metal's line, less the same in that metal's own oxide, were 92% (0.23 eV) off in r²SCAN, which misses that bar, though the sources themselves scatter by 0.1 to 0.3 eV. The shifts of metal–metal bonds in GaSe and InSe had the right sign and were 33% too small, but are too few for a test. No shift at a vacancy or a hydride was checked. Sites with no such form, which can be most of them, give no value. Two sites that lead to one form count once, and a quantity is over those that have it in all its methods. The methods share their atoms, so they can agree on a difference that is only the sample's scatter."], "members": [{"member": "cooled at 3 K/ps", "note": "Over 24 values, with a standard error of about 0.05. In 11, the form is shallow in r²SCAN, and may ionise in a larger cell. In 13, the form lies over another that a wider search found at its site. In 24, the form is of a sort that in HSE06 is almost never as stable as charge +1, except in Ga-rich films with no In. In 2, the form leaves a lasting rearrangement of the film.", "r²SCAN": -0.51, "LAK": -0.54, "HSE06": -0.53}, {"member": "cooled at 10 K/ps", "note": "Over 36 values, with a standard error of about 0.05. In 6, the form leaves a lasting rearrangement of the film. In 28, the form lies over another that a wider search found at its site. In 36, the form is of a sort that in HSE06 is almost never as stable as charge +1, except in Ga-rich films with no In. In 15, the form is shallow in r²SCAN, and may ionise in a larger cell. In 1, the form relaxes to another structure in HSE06.", "r²SCAN": -0.57, "LAK": -0.61, "HSE06": -0.63}, {"member": "cooled at 270 K/ps", "note": "Over 7 values, with a standard error of about 0.15. In 4, the form is shallow in r²SCAN, and may ionise in a larger cell. In 4, the form lies over another that a wider search found at its site. In 7, the form is of a sort that in HSE06 is almost never as stable as charge +1, except in Ga-rich films with no In. In 2, the form leaves a lasting rearrangement of the film.", "r²SCAN": -0.74, "LAK": -0.78, "HSE06": -0.83}], "agreement": {"margin": 0.21, "all methods": {"on_each_member's_sign": {"agree": 3, "disagree": 0}, "on_each_pair's_order": {"agree": 1, "disagree": 0, "too_close_to_tell": 2}}, "LAK against r²SCAN": {"on_each_member's_sign": {"agree": 3, "disagree": 0}, "on_each_pair's_order": {"agree": 1, "disagree": 0, "too_close_to_tell": 2}, "mean_difference": -0.0367, "mean_absolute_difference_as_percent_of_the_mean_size": 6.0, "mean_absolute_difference_in_changes_between_members_as_percent_of_their_mean_size": null}, "HSE06 against r²SCAN": {"on_each_member's_sign": {"agree": 3, "disagree": 0}, "on_each_pair's_order": {"agree": 1, "disagree": 0, "too_close_to_tell": 2}, "mean_difference": -0.0567, "mean_absolute_difference_as_percent_of_the_mean_size": 9.3, "mean_absolute_difference_in_changes_between_members_as_percent_of_their_mean_size": null}}}, {"quantity": "the mean over a film of the Ga 2p shift of the nearest metal to an H on metal at charge +1, with the hole, in eV", "methods_and_checks": ["Plane-wave PAW DFT in VASP 6.6.1, with the potentials In_d, Ga_d_GW, Zn, O and H, at 450 eV, in a periodic amorphous cell of about 72 metal atoms, made self-consistent at the one k-point (¼, ¼, ¼). Each run begins with a rough one in PBEsol, which in a charged cell gives a BRMIX warning, as it starts from neutral atoms. Every run is a single point at a structure that r²SCAN relaxed in our DFT code, in a cell that a learned potential had quenched. A defect's structure is a minimum from a search about one site. It needn't be the lowest there, nor its charge the stable one. The cell has one defect for about 100 O, and a uniform background cancels any charge. Its O are matched to the perfect film's by the least movement, which also names any vacant site, and a distance from the defect is from the nearest of that site and its H. r²SCAN and LAK are meta-GGAs, and HSE06 is a screened hybrid. A shift is a core electron's binding energy, as XPS sees it, less its element's mean in the perfect cell. An initial-state shift has no hole, and is that of the depth of r²SCAN's 1s level, for the metals too. A shift with the hole comes from the cost in total energy of taking an electron from one atom's O 1s, In 3d, Ga 2p or Zn 2p shell and out of the cell, while the valence electrons relax, without spin, and the atoms and the other core electrons are held. That cost less the 1s level's depth is set against its mean over eight O, or two atoms of that metal, drawn at random from the perfect cell, and the difference is added to the initial-state shift. A defect's cell is aligned with the perfect one on the levels of the half of the atoms that lie furthest from the defect. The atoms described are any hydroxyl's O, the nearest metal to any H on metal and, where electrons are trapped, the nearby metal or pair of metals whose spheres gain most s electrons in r²SCAN. Beside an H, those must also match the metals that hold the electrons in our DFT code. If that leaves no O or no metal, the most changed one is added, which is that within 4 Å whose 1s level the defect moves most, up or down. In, Ga and Zn count as bonded to O within 2.65, 2.35 and 2.5 Å, and to H within 2.45, 2.2 and 2.25, and H to O within 1.3. An initial-state shift can have the wrong sign beside a defect: in our first 450 or so defects, r²SCAN's hole added 0.4 to 1.0 eV at a hydroxyl, and took 0.3 to 1.0 eV from a metal with trapped electrons, 0.2 ± 0.1 from a hydride's metal and 0.1 ± 0.2 from an O beside a vacancy. Beside a charged defect that was alone, with no free carriers, the shifts would be roughly 0.2 eV higher for each positive charge and lower for each negative one, which can be 100% of them, and that isn't added. The few drawn atoms leave the zero of the shifts with a hole unsure by about 0.04 eV, or 8% of a shift of 0.5 eV. In five defects' cells, a cutoff of 600 eV or four k-points moved r²SCAN's shifts by at most 0.01 eV, or 2% of their mean size. Between gases, such shifts were within about 5% of those of PySCF with all electrons, though each metal had only two or three gases. No larger cell was tried, and no second code has repeated a film. Against hydroxyls' measured O 1s shifts in eight crystalline hydroxides and oxyhydroxides, r²SCAN's were 14% (0.16 eV) off on average, mostly too small, which passes our bar of 25%. LAK's and HSE06's were 12% off. In amorphous InGaZnO₄, ZnGa₂O₄ and ZnAl₂O₄, seven separations of O 1s from a metal's line, less the same in that metal's own oxide, were 92% (0.23 eV) off in r²SCAN, which misses that bar, though the sources themselves scatter by 0.1 to 0.3 eV. The shifts of metal–metal bonds in GaSe and InSe had the right sign and were 33% too small, but are too few for a test. No shift at a vacancy or a hydride was checked. Sites with no such form, which can be most of them, give no value. Two sites that lead to one form count once, and a quantity is over those that have it in all its methods. The methods share their atoms, so they can agree on a difference that is only the sample's scatter."], "members": [{"member": "cooled at 3 K/ps", "note": "Over 10 values, with a standard error of about 0.08. In 5, the form leaves a lasting rearrangement of the film.", "r²SCAN": 0.22, "LAK": 0.23, "HSE06": 0.24}, {"member": "cooled at 10 K/ps", "note": "Over 22 values, with a standard error of about 0.06. In 4, the form leaves a lasting rearrangement of the film. In 3, the form lies over another that a wider search found at its site.", "r²SCAN": 0.14, "HSE06": 0.14}, {"member": "cooled at 270 K/ps", "note": "Over 14 values, with a standard error of about 0.11. In 3, the form leaves a lasting rearrangement of the film.", "r²SCAN": 0.03, "LAK": 0.03, "HSE06": 0.02}]}, {"quantity": "the mean over a film of the Ga 2p shift of the nearest metal to an H on metal at charge −1 (with two electrons trapped on metals), with the hole, in eV", "methods_and_checks": ["Plane-wave PAW DFT in VASP 6.6.1, with the potentials In_d, Ga_d_GW, Zn, O and H, at 450 eV, in a periodic amorphous cell of about 72 metal atoms, made self-consistent at the one k-point (¼, ¼, ¼). Each run begins with a rough one in PBEsol, which in a charged cell gives a BRMIX warning, as it starts from neutral atoms. Every run is a single point at a structure that r²SCAN relaxed in our DFT code, in a cell that a learned potential had quenched. A defect's structure is a minimum from a search about one site. It needn't be the lowest there, nor its charge the stable one. The cell has one defect for about 100 O, and a uniform background cancels any charge. Its O are matched to the perfect film's by the least movement, which also names any vacant site, and a distance from the defect is from the nearest of that site and its H. r²SCAN and LAK are meta-GGAs, and HSE06 is a screened hybrid. A shift is a core electron's binding energy, as XPS sees it, less its element's mean in the perfect cell. An initial-state shift has no hole, and is that of the depth of r²SCAN's 1s level, for the metals too. A shift with the hole comes from the cost in total energy of taking an electron from one atom's O 1s, In 3d, Ga 2p or Zn 2p shell and out of the cell, while the valence electrons relax, without spin, and the atoms and the other core electrons are held. That cost less the 1s level's depth is set against its mean over eight O, or two atoms of that metal, drawn at random from the perfect cell, and the difference is added to the initial-state shift. A defect's cell is aligned with the perfect one on the levels of the half of the atoms that lie furthest from the defect. The atoms described are any hydroxyl's O, the nearest metal to any H on metal and, where electrons are trapped, the nearby metal or pair of metals whose spheres gain most s electrons in r²SCAN. Beside an H, those must also match the metals that hold the electrons in our DFT code. If that leaves no O or no metal, the most changed one is added, which is that within 4 Å whose 1s level the defect moves most, up or down. In, Ga and Zn count as bonded to O within 2.65, 2.35 and 2.5 Å, and to H within 2.45, 2.2 and 2.25, and H to O within 1.3. An initial-state shift can have the wrong sign beside a defect: in our first 450 or so defects, r²SCAN's hole added 0.4 to 1.0 eV at a hydroxyl, and took 0.3 to 1.0 eV from a metal with trapped electrons, 0.2 ± 0.1 from a hydride's metal and 0.1 ± 0.2 from an O beside a vacancy. Beside a charged defect that was alone, with no free carriers, the shifts would be roughly 0.2 eV higher for each positive charge and lower for each negative one, which can be 100% of them, and that isn't added. The few drawn atoms leave the zero of the shifts with a hole unsure by about 0.04 eV, or 8% of a shift of 0.5 eV. In five defects' cells, a cutoff of 600 eV or four k-points moved r²SCAN's shifts by at most 0.01 eV, or 2% of their mean size. Between gases, such shifts were within about 5% of those of PySCF with all electrons, though each metal had only two or three gases. No larger cell was tried, and no second code has repeated a film. Against hydroxyls' measured O 1s shifts in eight crystalline hydroxides and oxyhydroxides, r²SCAN's were 14% (0.16 eV) off on average, mostly too small, which passes our bar of 25%. LAK's and HSE06's were 12% off. In amorphous InGaZnO₄, ZnGa₂O₄ and ZnAl₂O₄, seven separations of O 1s from a metal's line, less the same in that metal's own oxide, were 92% (0.23 eV) off in r²SCAN, which misses that bar, though the sources themselves scatter by 0.1 to 0.3 eV. The shifts of metal–metal bonds in GaSe and InSe had the right sign and were 33% too small, but are too few for a test. No shift at a vacancy or a hydride was checked. Sites with no such form, which can be most of them, give no value. Two sites that lead to one form count once, and a quantity is over those that have it in all its methods. The methods share their atoms, so they can agree on a difference that is only the sample's scatter."], "members": [{"member": "cooled at 3 K/ps", "note": "Over 7 values, with a standard error of about 0.11. In 4, the form is shallow in r²SCAN, and may ionise in a larger cell. In 6, the form lies over another that a wider search found at its site. In 7, the form is of a sort that in HSE06 is almost never as stable as charge +1, except in Ga-rich films with no In. In 1, the form leaves a lasting rearrangement of the film.", "r²SCAN": -0.19, "LAK": -0.2, "HSE06": -0.2}, {"member": "cooled at 10 K/ps", "note": "Over 24 values, with a standard error of about 0.04. In 7, the form leaves a lasting rearrangement of the film. In 16, the form lies over another that a wider search found at its site. In 24, the form is of a sort that in HSE06 is almost never as stable as charge +1, except in Ga-rich films with no In. In 16, the form is shallow in r²SCAN, and may ionise in a larger cell. In 1, the form relaxes to another structure in HSE06.", "r²SCAN": -0.18, "LAK": -0.2, "HSE06": -0.21}, {"member": "cooled at 270 K/ps", "note": "Over 14 values, with a standard error of about 0.06. In 6, the form leaves a lasting rearrangement of the film. In 14, the form is of a sort that in HSE06 is almost never as stable as charge +1, except in Ga-rich films with no In. In 10, the form is shallow in r²SCAN, and may ionise in a larger cell. In 6, the form lies over another that a wider search found at its site. In 1, the form relaxes to another structure in HSE06.", "r²SCAN": -0.16, "LAK": -0.17, "HSE06": -0.19}], "agreement": {"margin": 0.16, "all methods": {"on_each_member's_sign": {"agree": 2, "disagree": 0, "too_close_to_tell": 1}, "on_each_pair's_order": {"agree": 0, "disagree": 0, "too_close_to_tell": 3}}, "LAK against r²SCAN": {"on_each_member's_sign": {"agree": 2, "disagree": 0, "too_close_to_tell": 1}, "on_each_pair's_order": {"agree": 0, "disagree": 0, "too_close_to_tell": 3}, "mean_difference": -0.0133, "mean_absolute_difference_as_percent_of_the_mean_size": 7.5, "mean_absolute_difference_in_changes_between_members_as_percent_of_their_mean_size": null}, "HSE06 against r²SCAN": {"on_each_member's_sign": {"agree": 2, "disagree": 0, "too_close_to_tell": 1}, "on_each_pair's_order": {"agree": 0, "disagree": 0, "too_close_to_tell": 3}, "mean_difference": -0.0233, "mean_absolute_difference_as_percent_of_the_mean_size": 13.2, "mean_absolute_difference_in_changes_between_members_as_percent_of_their_mean_size": null}}}, {"quantity": "the mean over a film of the In 3d shift of a metal with a share of the trapped electrons at charge −1 (with two electrons trapped on metals), with the hole, in eV", "methods_and_checks": ["Plane-wave PAW DFT in VASP 6.6.1, with the potentials In_d, Ga_d_GW, Zn, O and H, at 450 eV, in a periodic amorphous cell of about 72 metal atoms, made self-consistent at the one k-point (¼, ¼, ¼). Each run begins with a rough one in PBEsol, which in a charged cell gives a BRMIX warning, as it starts from neutral atoms. Every run is a single point at a structure that r²SCAN relaxed in our DFT code, in a cell that a learned potential had quenched. A defect's structure is a minimum from a search about one site. It needn't be the lowest there, nor its charge the stable one. The cell has one defect for about 100 O, and a uniform background cancels any charge. Its O are matched to the perfect film's by the least movement, which also names any vacant site, and a distance from the defect is from the nearest of that site and its H. r²SCAN and LAK are meta-GGAs, and HSE06 is a screened hybrid. A shift is a core electron's binding energy, as XPS sees it, less its element's mean in the perfect cell. An initial-state shift has no hole, and is that of the depth of r²SCAN's 1s level, for the metals too. A shift with the hole comes from the cost in total energy of taking an electron from one atom's O 1s, In 3d, Ga 2p or Zn 2p shell and out of the cell, while the valence electrons relax, without spin, and the atoms and the other core electrons are held. That cost less the 1s level's depth is set against its mean over eight O, or two atoms of that metal, drawn at random from the perfect cell, and the difference is added to the initial-state shift. A defect's cell is aligned with the perfect one on the levels of the half of the atoms that lie furthest from the defect. The atoms described are any hydroxyl's O, the nearest metal to any H on metal and, where electrons are trapped, the nearby metal or pair of metals whose spheres gain most s electrons in r²SCAN. Beside an H, those must also match the metals that hold the electrons in our DFT code. If that leaves no O or no metal, the most changed one is added, which is that within 4 Å whose 1s level the defect moves most, up or down. In, Ga and Zn count as bonded to O within 2.65, 2.35 and 2.5 Å, and to H within 2.45, 2.2 and 2.25, and H to O within 1.3. An initial-state shift can have the wrong sign beside a defect: in our first 450 or so defects, r²SCAN's hole added 0.4 to 1.0 eV at a hydroxyl, and took 0.3 to 1.0 eV from a metal with trapped electrons, 0.2 ± 0.1 from a hydride's metal and 0.1 ± 0.2 from an O beside a vacancy. Beside a charged defect that was alone, with no free carriers, the shifts would be roughly 0.2 eV higher for each positive charge and lower for each negative one, which can be 100% of them, and that isn't added. The few drawn atoms leave the zero of the shifts with a hole unsure by about 0.04 eV, or 8% of a shift of 0.5 eV. In five defects' cells, a cutoff of 600 eV or four k-points moved r²SCAN's shifts by at most 0.01 eV, or 2% of their mean size. Between gases, such shifts were within about 5% of those of PySCF with all electrons, though each metal had only two or three gases. No larger cell was tried, and no second code has repeated a film. Against hydroxyls' measured O 1s shifts in eight crystalline hydroxides and oxyhydroxides, r²SCAN's were 14% (0.16 eV) off on average, mostly too small, which passes our bar of 25%. LAK's and HSE06's were 12% off. In amorphous InGaZnO₄, ZnGa₂O₄ and ZnAl₂O₄, seven separations of O 1s from a metal's line, less the same in that metal's own oxide, were 92% (0.23 eV) off in r²SCAN, which misses that bar, though the sources themselves scatter by 0.1 to 0.3 eV. The shifts of metal–metal bonds in GaSe and InSe had the right sign and were 33% too small, but are too few for a test. No shift at a vacancy or a hydride was checked. Sites with no such form, which can be most of them, give no value. Two sites that lead to one form count once, and a quantity is over those that have it in all its methods. The methods share their atoms, so they can agree on a difference that is only the sample's scatter."], "members": [{"member": "cooled at 3 K/ps", "note": "Over 23 values, with a standard error of about 0.05. In 8, the form is shallow in r²SCAN, and may ionise in a larger cell. In 11, the form lies over another that a wider search found at its site. In 23, the form is of a sort that in HSE06 is almost never as stable as charge +1, except in Ga-rich films with no In. In 3, the form leaves a lasting rearrangement of the film.", "r²SCAN": -0.32, "LAK": -0.32, "HSE06": -0.35}, {"member": "cooled at 10 K/ps", "note": "Over 50 values, with a standard error of about 0.05. In 31, the form is shallow in r²SCAN, and may ionise in a larger cell. In 50, the form is of a sort that in HSE06 is almost never as stable as charge +1, except in Ga-rich films with no In. In 30, the form lies over another that a wider search found at its site. In 9, the form leaves a lasting rearrangement of the film. In 3, the form relaxes to another structure in HSE06.", "r²SCAN": -0.46, "LAK": -0.46, "HSE06": -0.53}, {"member": "cooled at 270 K/ps", "note": "Over 28 values, with a standard error of about 0.07. In 15, the form leaves a lasting rearrangement of the film. In 28, the form is of a sort that in HSE06 is almost never as stable as charge +1, except in Ga-rich films with no In. In 16, the form is shallow in r²SCAN, and may ionise in a larger cell. In 9, the form lies over another that a wider search found at its site. In 2, the form relaxes to another structure in HSE06.", "r²SCAN": -0.35, "LAK": -0.37, "HSE06": -0.41}], "agreement": {"margin": 0.11, "all methods": {"on_each_member's_sign": {"agree": 3, "disagree": 0}, "on_each_pair's_order": {"agree": 1, "disagree": 0, "too_close_to_tell": 2}}, "LAK against r²SCAN": {"on_each_member's_sign": {"agree": 3, "disagree": 0}, "on_each_pair's_order": {"agree": 1, "disagree": 0, "too_close_to_tell": 2}, "mean_difference": -0.00667, "mean_absolute_difference_as_percent_of_the_mean_size": 1.8, "mean_absolute_difference_in_changes_between_members_as_percent_of_their_mean_size": null}, "HSE06 against r²SCAN": {"on_each_member's_sign": {"agree": 3, "disagree": 0}, "on_each_pair's_order": {"agree": 1, "disagree": 0, "too_close_to_tell": 2}, "mean_difference": -0.0533, "mean_absolute_difference_as_percent_of_the_mean_size": 14.2, "mean_absolute_difference_in_changes_between_members_as_percent_of_their_mean_size": null}}}, {"quantity": "the mean over a film of the In 3d shift of the nearest metal to an H on metal at charge +1, with the hole, in eV", "methods_and_checks": ["Plane-wave PAW DFT in VASP 6.6.1, with the potentials In_d, Ga_d_GW, Zn, O and H, at 450 eV, in a periodic amorphous cell of about 72 metal atoms, made self-consistent at the one k-point (¼, ¼, ¼). Each run begins with a rough one in PBEsol, which in a charged cell gives a BRMIX warning, as it starts from neutral atoms. Every run is a single point at a structure that r²SCAN relaxed in our DFT code, in a cell that a learned potential had quenched. A defect's structure is a minimum from a search about one site. It needn't be the lowest there, nor its charge the stable one. The cell has one defect for about 100 O, and a uniform background cancels any charge. Its O are matched to the perfect film's by the least movement, which also names any vacant site, and a distance from the defect is from the nearest of that site and its H. r²SCAN and LAK are meta-GGAs, and HSE06 is a screened hybrid. A shift is a core electron's binding energy, as XPS sees it, less its element's mean in the perfect cell. An initial-state shift has no hole, and is that of the depth of r²SCAN's 1s level, for the metals too. A shift with the hole comes from the cost in total energy of taking an electron from one atom's O 1s, In 3d, Ga 2p or Zn 2p shell and out of the cell, while the valence electrons relax, without spin, and the atoms and the other core electrons are held. That cost less the 1s level's depth is set against its mean over eight O, or two atoms of that metal, drawn at random from the perfect cell, and the difference is added to the initial-state shift. A defect's cell is aligned with the perfect one on the levels of the half of the atoms that lie furthest from the defect. The atoms described are any hydroxyl's O, the nearest metal to any H on metal and, where electrons are trapped, the nearby metal or pair of metals whose spheres gain most s electrons in r²SCAN. Beside an H, those must also match the metals that hold the electrons in our DFT code. If that leaves no O or no metal, the most changed one is added, which is that within 4 Å whose 1s level the defect moves most, up or down. In, Ga and Zn count as bonded to O within 2.65, 2.35 and 2.5 Å, and to H within 2.45, 2.2 and 2.25, and H to O within 1.3. An initial-state shift can have the wrong sign beside a defect: in our first 450 or so defects, r²SCAN's hole added 0.4 to 1.0 eV at a hydroxyl, and took 0.3 to 1.0 eV from a metal with trapped electrons, 0.2 ± 0.1 from a hydride's metal and 0.1 ± 0.2 from an O beside a vacancy. Beside a charged defect that was alone, with no free carriers, the shifts would be roughly 0.2 eV higher for each positive charge and lower for each negative one, which can be 100% of them, and that isn't added. The few drawn atoms leave the zero of the shifts with a hole unsure by about 0.04 eV, or 8% of a shift of 0.5 eV. In five defects' cells, a cutoff of 600 eV or four k-points moved r²SCAN's shifts by at most 0.01 eV, or 2% of their mean size. Between gases, such shifts were within about 5% of those of PySCF with all electrons, though each metal had only two or three gases. No larger cell was tried, and no second code has repeated a film. Against hydroxyls' measured O 1s shifts in eight crystalline hydroxides and oxyhydroxides, r²SCAN's were 14% (0.16 eV) off on average, mostly too small, which passes our bar of 25%. LAK's and HSE06's were 12% off. In amorphous InGaZnO₄, ZnGa₂O₄ and ZnAl₂O₄, seven separations of O 1s from a metal's line, less the same in that metal's own oxide, were 92% (0.23 eV) off in r²SCAN, which misses that bar, though the sources themselves scatter by 0.1 to 0.3 eV. The shifts of metal–metal bonds in GaSe and InSe had the right sign and were 33% too small, but are too few for a test. No shift at a vacancy or a hydride was checked. Sites with no such form, which can be most of them, give no value. Two sites that lead to one form count once, and a quantity is over those that have it in all its methods. The methods share their atoms, so they can agree on a difference that is only the sample's scatter."], "members": [{"member": "cooled at 3 K/ps", "note": "Over 5 values, with a standard error of about 0.19. In 1, the form leaves a lasting rearrangement of the film.", "r²SCAN": 0.19, "LAK": 0.2, "HSE06": 0.2}, {"member": "cooled at 10 K/ps", "note": "Over 9 values, with a standard error of about 0.09. In 2, the form leaves a lasting rearrangement of the film. In 1, the form relaxes to another structure in HSE06.", "r²SCAN": 0.19, "LAK": 0.2, "HSE06": 0.19}], "agreement": {"margin": 0.27, "all methods": {"on_each_member's_sign": {"agree": 0, "disagree": 0, "too_close_to_tell": 2}, "on_each_pair's_order": {"agree": 0, "disagree": 0, "too_close_to_tell": 1}}, "LAK against r²SCAN": {"on_each_member's_sign": {"agree": 0, "disagree": 0, "too_close_to_tell": 2}, "on_each_pair's_order": {"agree": 0, "disagree": 0, "too_close_to_tell": 1}, "mean_difference": 0.01, "mean_absolute_difference_as_percent_of_the_mean_size": null, "mean_absolute_difference_in_changes_between_members_as_percent_of_their_mean_size": null}, "HSE06 against r²SCAN": {"on_each_member's_sign": {"agree": 0, "disagree": 0, "too_close_to_tell": 2}, "on_each_pair's_order": {"agree": 0, "disagree": 0, "too_close_to_tell": 1}, "mean_difference": 0.005, "mean_absolute_difference_as_percent_of_the_mean_size": null, "mean_absolute_difference_in_changes_between_members_as_percent_of_their_mean_size": null}}}, {"quantity": "the mean over a film of the In 3d shift of the nearest metal to an H on metal at charge −1 (with two electrons trapped on metals), with the hole, in eV", "methods_and_checks": ["Plane-wave PAW DFT in VASP 6.6.1, with the potentials In_d, Ga_d_GW, Zn, O and H, at 450 eV, in a periodic amorphous cell of about 72 metal atoms, made self-consistent at the one k-point (¼, ¼, ¼). Each run begins with a rough one in PBEsol, which in a charged cell gives a BRMIX warning, as it starts from neutral atoms. Every run is a single point at a structure that r²SCAN relaxed in our DFT code, in a cell that a learned potential had quenched. A defect's structure is a minimum from a search about one site. It needn't be the lowest there, nor its charge the stable one. The cell has one defect for about 100 O, and a uniform background cancels any charge. Its O are matched to the perfect film's by the least movement, which also names any vacant site, and a distance from the defect is from the nearest of that site and its H. r²SCAN and LAK are meta-GGAs, and HSE06 is a screened hybrid. A shift is a core electron's binding energy, as XPS sees it, less its element's mean in the perfect cell. An initial-state shift has no hole, and is that of the depth of r²SCAN's 1s level, for the metals too. A shift with the hole comes from the cost in total energy of taking an electron from one atom's O 1s, In 3d, Ga 2p or Zn 2p shell and out of the cell, while the valence electrons relax, without spin, and the atoms and the other core electrons are held. That cost less the 1s level's depth is set against its mean over eight O, or two atoms of that metal, drawn at random from the perfect cell, and the difference is added to the initial-state shift. A defect's cell is aligned with the perfect one on the levels of the half of the atoms that lie furthest from the defect. The atoms described are any hydroxyl's O, the nearest metal to any H on metal and, where electrons are trapped, the nearby metal or pair of metals whose spheres gain most s electrons in r²SCAN. Beside an H, those must also match the metals that hold the electrons in our DFT code. If that leaves no O or no metal, the most changed one is added, which is that within 4 Å whose 1s level the defect moves most, up or down. In, Ga and Zn count as bonded to O within 2.65, 2.35 and 2.5 Å, and to H within 2.45, 2.2 and 2.25, and H to O within 1.3. An initial-state shift can have the wrong sign beside a defect: in our first 450 or so defects, r²SCAN's hole added 0.4 to 1.0 eV at a hydroxyl, and took 0.3 to 1.0 eV from a metal with trapped electrons, 0.2 ± 0.1 from a hydride's metal and 0.1 ± 0.2 from an O beside a vacancy. Beside a charged defect that was alone, with no free carriers, the shifts would be roughly 0.2 eV higher for each positive charge and lower for each negative one, which can be 100% of them, and that isn't added. The few drawn atoms leave the zero of the shifts with a hole unsure by about 0.04 eV, or 8% of a shift of 0.5 eV. In five defects' cells, a cutoff of 600 eV or four k-points moved r²SCAN's shifts by at most 0.01 eV, or 2% of their mean size. Between gases, such shifts were within about 5% of those of PySCF with all electrons, though each metal had only two or three gases. No larger cell was tried, and no second code has repeated a film. Against hydroxyls' measured O 1s shifts in eight crystalline hydroxides and oxyhydroxides, r²SCAN's were 14% (0.16 eV) off on average, mostly too small, which passes our bar of 25%. LAK's and HSE06's were 12% off. In amorphous InGaZnO₄, ZnGa₂O₄ and ZnAl₂O₄, seven separations of O 1s from a metal's line, less the same in that metal's own oxide, were 92% (0.23 eV) off in r²SCAN, which misses that bar, though the sources themselves scatter by 0.1 to 0.3 eV. The shifts of metal–metal bonds in GaSe and InSe had the right sign and were 33% too small, but are too few for a test. No shift at a vacancy or a hydride was checked. Sites with no such form, which can be most of them, give no value. Two sites that lead to one form count once, and a quantity is over those that have it in all its methods. The methods share their atoms, so they can agree on a difference that is only the sample's scatter."], "members": [{"member": "cooled at 3 K/ps", "note": "Over 6 values, with a standard error of about 0.13. In 3, the form is shallow in r²SCAN, and may ionise in a larger cell. In 4, the form lies over another that a wider search found at its site. In 6, the form is of a sort that in HSE06 is almost never as stable as charge +1, except in Ga-rich films with no In.", "r²SCAN": -0.1, "LAK": -0.1, "HSE06": -0.12}, {"member": "cooled at 10 K/ps", "note": "Over 16 values, with a standard error of about 0.07. In 9, the form is shallow in r²SCAN, and may ionise in a larger cell. In 13, the form lies over another that a wider search found at its site. In 16, the form is of a sort that in HSE06 is almost never as stable as charge +1, except in Ga-rich films with no In. In 2, the form leaves a lasting rearrangement of the film.", "r²SCAN": -0.18, "LAK": -0.18, "HSE06": -0.21}], "agreement": {"margin": 0.19, "all methods": {"on_each_member's_sign": {"agree": 0, "disagree": 0, "too_close_to_tell": 2}, "on_each_pair's_order": {"agree": 0, "disagree": 0, "too_close_to_tell": 1}}, "LAK against r²SCAN": {"on_each_member's_sign": {"agree": 0, "disagree": 0, "too_close_to_tell": 2}, "on_each_pair's_order": {"agree": 0, "disagree": 0, "too_close_to_tell": 1}, "mean_difference": 0.0, "mean_absolute_difference_as_percent_of_the_mean_size": null, "mean_absolute_difference_in_changes_between_members_as_percent_of_their_mean_size": null}, "HSE06 against r²SCAN": {"on_each_member's_sign": {"agree": 0, "disagree": 0, "too_close_to_tell": 2}, "on_each_pair's_order": {"agree": 0, "disagree": 0, "too_close_to_tell": 1}, "mean_difference": -0.025, "mean_absolute_difference_as_percent_of_the_mean_size": null, "mean_absolute_difference_in_changes_between_members_as_percent_of_their_mean_size": null}}}, {"quantity": "the mean over a film of the O 1s shift of the most changed O within 4 Å at charge +1, with the hole, in eV", "methods_and_checks": ["Plane-wave PAW DFT in VASP 6.6.1, with the potentials In_d, Ga_d_GW, Zn, O and H, at 450 eV, in a periodic amorphous cell of about 72 metal atoms, made self-consistent at the one k-point (¼, ¼, ¼). Each run begins with a rough one in PBEsol, which in a charged cell gives a BRMIX warning, as it starts from neutral atoms. Every run is a single point at a structure that r²SCAN relaxed in our DFT code, in a cell that a learned potential had quenched. A defect's structure is a minimum from a search about one site. It needn't be the lowest there, nor its charge the stable one. The cell has one defect for about 100 O, and a uniform background cancels any charge. Its O are matched to the perfect film's by the least movement, which also names any vacant site, and a distance from the defect is from the nearest of that site and its H. r²SCAN and LAK are meta-GGAs, and HSE06 is a screened hybrid. A shift is a core electron's binding energy, as XPS sees it, less its element's mean in the perfect cell. An initial-state shift has no hole, and is that of the depth of r²SCAN's 1s level, for the metals too. A shift with the hole comes from the cost in total energy of taking an electron from one atom's O 1s, In 3d, Ga 2p or Zn 2p shell and out of the cell, while the valence electrons relax, without spin, and the atoms and the other core electrons are held. That cost less the 1s level's depth is set against its mean over eight O, or two atoms of that metal, drawn at random from the perfect cell, and the difference is added to the initial-state shift. A defect's cell is aligned with the perfect one on the levels of the half of the atoms that lie furthest from the defect. The atoms described are any hydroxyl's O, the nearest metal to any H on metal and, where electrons are trapped, the nearby metal or pair of metals whose spheres gain most s electrons in r²SCAN. Beside an H, those must also match the metals that hold the electrons in our DFT code. If that leaves no O or no metal, the most changed one is added, which is that within 4 Å whose 1s level the defect moves most, up or down. In, Ga and Zn count as bonded to O within 2.65, 2.35 and 2.5 Å, and to H within 2.45, 2.2 and 2.25, and H to O within 1.3. An initial-state shift can have the wrong sign beside a defect: in our first 450 or so defects, r²SCAN's hole added 0.4 to 1.0 eV at a hydroxyl, and took 0.3 to 1.0 eV from a metal with trapped electrons, 0.2 ± 0.1 from a hydride's metal and 0.1 ± 0.2 from an O beside a vacancy. Beside a charged defect that was alone, with no free carriers, the shifts would be roughly 0.2 eV higher for each positive charge and lower for each negative one, which can be 100% of them, and that isn't added. The few drawn atoms leave the zero of the shifts with a hole unsure by about 0.04 eV, or 8% of a shift of 0.5 eV. In five defects' cells, a cutoff of 600 eV or four k-points moved r²SCAN's shifts by at most 0.01 eV, or 2% of their mean size. Between gases, such shifts were within about 5% of those of PySCF with all electrons, though each metal had only two or three gases. No larger cell was tried, and no second code has repeated a film. Against hydroxyls' measured O 1s shifts in eight crystalline hydroxides and oxyhydroxides, r²SCAN's were 14% (0.16 eV) off on average, mostly too small, which passes our bar of 25%. LAK's and HSE06's were 12% off. In amorphous InGaZnO₄, ZnGa₂O₄ and ZnAl₂O₄, seven separations of O 1s from a metal's line, less the same in that metal's own oxide, were 92% (0.23 eV) off in r²SCAN, which misses that bar, though the sources themselves scatter by 0.1 to 0.3 eV. The shifts of metal–metal bonds in GaSe and InSe had the right sign and were 33% too small, but are too few for a test. No shift at a vacancy or a hydride was checked. Sites with no such form, which can be most of them, give no value. Two sites that lead to one form count once, and a quantity is over those that have it in all its methods. The methods share their atoms, so they can agree on a difference that is only the sample's scatter."], "members": [{"member": "cooled at 3 K/ps", "note": "Over 24 values, with a standard error of about 0.09. In 7, the form leaves a lasting rearrangement of the film.", "r²SCAN": -0.04, "LAK": -0.04, "HSE06": -0.04}, {"member": "cooled at 10 K/ps", "note": "Over 48 values, with a standard error of about 0.06. In 10, the form leaves a lasting rearrangement of the film. In 4, the form lies over another that a wider search found at its site. In 2, the form relaxes to another structure in HSE06.", "r²SCAN": 0.16, "LAK": 0.17, "HSE06": 0.17}, {"member": "cooled at 270 K/ps", "note": "Over 24 values, with a standard error of about 0.09. In 7, the form leaves a lasting rearrangement of the film."}]}, {"quantity": "the mean over a film of the O 1s shift of the most changed O within 4 Å at charge −1 (with two electrons trapped on metals), with the hole, in eV", "methods_and_checks": ["Plane-wave PAW DFT in VASP 6.6.1, with the potentials In_d, Ga_d_GW, Zn, O and H, at 450 eV, in a periodic amorphous cell of about 72 metal atoms, made self-consistent at the one k-point (¼, ¼, ¼). Each run begins with a rough one in PBEsol, which in a charged cell gives a BRMIX warning, as it starts from neutral atoms. Every run is a single point at a structure that r²SCAN relaxed in our DFT code, in a cell that a learned potential had quenched. A defect's structure is a minimum from a search about one site. It needn't be the lowest there, nor its charge the stable one. The cell has one defect for about 100 O, and a uniform background cancels any charge. Its O are matched to the perfect film's by the least movement, which also names any vacant site, and a distance from the defect is from the nearest of that site and its H. r²SCAN and LAK are meta-GGAs, and HSE06 is a screened hybrid. A shift is a core electron's binding energy, as XPS sees it, less its element's mean in the perfect cell. An initial-state shift has no hole, and is that of the depth of r²SCAN's 1s level, for the metals too. A shift with the hole comes from the cost in total energy of taking an electron from one atom's O 1s, In 3d, Ga 2p or Zn 2p shell and out of the cell, while the valence electrons relax, without spin, and the atoms and the other core electrons are held. That cost less the 1s level's depth is set against its mean over eight O, or two atoms of that metal, drawn at random from the perfect cell, and the difference is added to the initial-state shift. A defect's cell is aligned with the perfect one on the levels of the half of the atoms that lie furthest from the defect. The atoms described are any hydroxyl's O, the nearest metal to any H on metal and, where electrons are trapped, the nearby metal or pair of metals whose spheres gain most s electrons in r²SCAN. Beside an H, those must also match the metals that hold the electrons in our DFT code. If that leaves no O or no metal, the most changed one is added, which is that within 4 Å whose 1s level the defect moves most, up or down. In, Ga and Zn count as bonded to O within 2.65, 2.35 and 2.5 Å, and to H within 2.45, 2.2 and 2.25, and H to O within 1.3. An initial-state shift can have the wrong sign beside a defect: in our first 450 or so defects, r²SCAN's hole added 0.4 to 1.0 eV at a hydroxyl, and took 0.3 to 1.0 eV from a metal with trapped electrons, 0.2 ± 0.1 from a hydride's metal and 0.1 ± 0.2 from an O beside a vacancy. Beside a charged defect that was alone, with no free carriers, the shifts would be roughly 0.2 eV higher for each positive charge and lower for each negative one, which can be 100% of them, and that isn't added. The few drawn atoms leave the zero of the shifts with a hole unsure by about 0.04 eV, or 8% of a shift of 0.5 eV. In five defects' cells, a cutoff of 600 eV or four k-points moved r²SCAN's shifts by at most 0.01 eV, or 2% of their mean size. Between gases, such shifts were within about 5% of those of PySCF with all electrons, though each metal had only two or three gases. No larger cell was tried, and no second code has repeated a film. Against hydroxyls' measured O 1s shifts in eight crystalline hydroxides and oxyhydroxides, r²SCAN's were 14% (0.16 eV) off on average, mostly too small, which passes our bar of 25%. LAK's and HSE06's were 12% off. In amorphous InGaZnO₄, ZnGa₂O₄ and ZnAl₂O₄, seven separations of O 1s from a metal's line, less the same in that metal's own oxide, were 92% (0.23 eV) off in r²SCAN, which misses that bar, though the sources themselves scatter by 0.1 to 0.3 eV. The shifts of metal–metal bonds in GaSe and InSe had the right sign and were 33% too small, but are too few for a test. No shift at a vacancy or a hydride was checked. Sites with no such form, which can be most of them, give no value. Two sites that lead to one form count once, and a quantity is over those that have it in all its methods. The methods share their atoms, so they can agree on a difference that is only the sample's scatter."], "members": [{"member": "cooled at 3 K/ps", "note": "Over 29 values, with a standard error of about 0.07. In 13, the form is shallow in r²SCAN, and may ionise in a larger cell. In 16, the form lies over another that a wider search found at its site. In 29, the form is of a sort that in HSE06 is almost never as stable as charge +1, except in Ga-rich films with no In. In 3, the form leaves a lasting rearrangement of the film.", "r²SCAN": -0.39, "LAK": -0.41, "HSE06": -0.41}, {"member": "cooled at 10 K/ps", "note": "Over 66 values, with a standard error of about 0.06. In 13, the form leaves a lasting rearrangement of the film. In 44, the form lies over another that a wider search found at its site. In 66, the form is of a sort that in HSE06 is almost never as stable as charge +1, except in Ga-rich films with no In. In 36, the form is shallow in r²SCAN, and may ionise in a larger cell. In 2, the form relaxes to another structure in HSE06.", "r²SCAN": -0.38, "LAK": -0.4, "HSE06": -0.41}, {"member": "cooled at 270 K/ps", "note": "Over 26 values, with a standard error of about 0.11. In 13, the form leaves a lasting rearrangement of the film. In 26, the form is of a sort that in HSE06 is almost never as stable as charge +1, except in Ga-rich films with no In. In 16, the form is shallow in r²SCAN, and may ionise in a larger cell. In 10, the form lies over another that a wider search found at its site. In 1, the form relaxes to another structure in HSE06.", "r²SCAN": -0.28, "LAK": -0.3, "HSE06": -0.31}], "agreement": {"margin": 0.16, "all methods": {"on_each_member's_sign": {"agree": 3, "disagree": 0}, "on_each_pair's_order": {"agree": 0, "disagree": 0, "too_close_to_tell": 3}}, "LAK against r²SCAN": {"on_each_member's_sign": {"agree": 3, "disagree": 0}, "on_each_pair's_order": {"agree": 0, "disagree": 0, "too_close_to_tell": 3}, "mean_difference": -0.02, "mean_absolute_difference_as_percent_of_the_mean_size": 5.7, "mean_absolute_difference_in_changes_between_members_as_percent_of_their_mean_size": null}, "HSE06 against r²SCAN": {"on_each_member's_sign": {"agree": 3, "disagree": 0}, "on_each_pair's_order": {"agree": 0, "disagree": 0, "too_close_to_tell": 3}, "mean_difference": -0.0267, "mean_absolute_difference_as_percent_of_the_mean_size": 7.6, "mean_absolute_difference_in_changes_between_members_as_percent_of_their_mean_size": null}}}, {"quantity": "the mean over a film of the Zn 2p shift of a metal with a share of the trapped electrons at charge −1 (with two electrons trapped on metals), with the hole, in eV", "methods_and_checks": ["Plane-wave PAW DFT in VASP 6.6.1, with the potentials In_d, Ga_d_GW, Zn, O and H, at 450 eV, in a periodic amorphous cell of about 72 metal atoms, made self-consistent at the one k-point (¼, ¼, ¼). Each run begins with a rough one in PBEsol, which in a charged cell gives a BRMIX warning, as it starts from neutral atoms. Every run is a single point at a structure that r²SCAN relaxed in our DFT code, in a cell that a learned potential had quenched. A defect's structure is a minimum from a search about one site. It needn't be the lowest there, nor its charge the stable one. The cell has one defect for about 100 O, and a uniform background cancels any charge. Its O are matched to the perfect film's by the least movement, which also names any vacant site, and a distance from the defect is from the nearest of that site and its H. r²SCAN and LAK are meta-GGAs, and HSE06 is a screened hybrid. A shift is a core electron's binding energy, as XPS sees it, less its element's mean in the perfect cell. An initial-state shift has no hole, and is that of the depth of r²SCAN's 1s level, for the metals too. A shift with the hole comes from the cost in total energy of taking an electron from one atom's O 1s, In 3d, Ga 2p or Zn 2p shell and out of the cell, while the valence electrons relax, without spin, and the atoms and the other core electrons are held. That cost less the 1s level's depth is set against its mean over eight O, or two atoms of that metal, drawn at random from the perfect cell, and the difference is added to the initial-state shift. A defect's cell is aligned with the perfect one on the levels of the half of the atoms that lie furthest from the defect. The atoms described are any hydroxyl's O, the nearest metal to any H on metal and, where electrons are trapped, the nearby metal or pair of metals whose spheres gain most s electrons in r²SCAN. Beside an H, those must also match the metals that hold the electrons in our DFT code. If that leaves no O or no metal, the most changed one is added, which is that within 4 Å whose 1s level the defect moves most, up or down. In, Ga and Zn count as bonded to O within 2.65, 2.35 and 2.5 Å, and to H within 2.45, 2.2 and 2.25, and H to O within 1.3. An initial-state shift can have the wrong sign beside a defect: in our first 450 or so defects, r²SCAN's hole added 0.4 to 1.0 eV at a hydroxyl, and took 0.3 to 1.0 eV from a metal with trapped electrons, 0.2 ± 0.1 from a hydride's metal and 0.1 ± 0.2 from an O beside a vacancy. Beside a charged defect that was alone, with no free carriers, the shifts would be roughly 0.2 eV higher for each positive charge and lower for each negative one, which can be 100% of them, and that isn't added. The few drawn atoms leave the zero of the shifts with a hole unsure by about 0.04 eV, or 8% of a shift of 0.5 eV. In five defects' cells, a cutoff of 600 eV or four k-points moved r²SCAN's shifts by at most 0.01 eV, or 2% of their mean size. Between gases, such shifts were within about 5% of those of PySCF with all electrons, though each metal had only two or three gases. No larger cell was tried, and no second code has repeated a film. Against hydroxyls' measured O 1s shifts in eight crystalline hydroxides and oxyhydroxides, r²SCAN's were 14% (0.16 eV) off on average, mostly too small, which passes our bar of 25%. LAK's and HSE06's were 12% off. In amorphous InGaZnO₄, ZnGa₂O₄ and ZnAl₂O₄, seven separations of O 1s from a metal's line, less the same in that metal's own oxide, were 92% (0.23 eV) off in r²SCAN, which misses that bar, though the sources themselves scatter by 0.1 to 0.3 eV. The shifts of metal–metal bonds in GaSe and InSe had the right sign and were 33% too small, but are too few for a test. No shift at a vacancy or a hydride was checked. Sites with no such form, which can be most of them, give no value. Two sites that lead to one form count once, and a quantity is over those that have it in all its methods. The methods share their atoms, so they can agree on a difference that is only the sample's scatter."], "members": [{"member": "cooled at 3 K/ps", "note": "Over 9 values, with a standard error of about 0.06. In 7, the form lies over another that a wider search found at its site. In 9, the form is of a sort that in HSE06 is almost never as stable as charge +1, except in Ga-rich films with no In. In 7, the form is shallow in r²SCAN, and may ionise in a larger cell.", "r²SCAN": -0.1, "LAK": -0.14, "HSE06": -0.17}, {"member": "cooled at 10 K/ps", "note": "Over 27 values, with a standard error of about 0.06. In 7, the form leaves a lasting rearrangement of the film. In 17, the form lies over another that a wider search found at its site. In 27, the form is of a sort that in HSE06 is almost never as stable as charge +1, except in Ga-rich films with no In. In 13, the form is shallow in r²SCAN, and may ionise in a larger cell.", "r²SCAN": -0.07, "LAK": -0.12}, {"member": "cooled at 270 K/ps", "note": "Over 11 values, with a standard error of about 0.14. In 9, the form is shallow in r²SCAN, and may ionise in a larger cell. In 5, the form lies over another that a wider search found at its site. In 11, the form is of a sort that in HSE06 is almost never as stable as charge +1, except in Ga-rich films with no In. In 6, the form leaves a lasting rearrangement of the film.", "r²SCAN": -0.06, "LAK": -0.09}]}, {"quantity": "the mean over a film of the Zn 2p shift of the nearest metal to an H on metal at charge +1, with the hole, in eV", "methods_and_checks": ["Plane-wave PAW DFT in VASP 6.6.1, with the potentials In_d, Ga_d_GW, Zn, O and H, at 450 eV, in a periodic amorphous cell of about 72 metal atoms, made self-consistent at the one k-point (¼, ¼, ¼). Each run begins with a rough one in PBEsol, which in a charged cell gives a BRMIX warning, as it starts from neutral atoms. Every run is a single point at a structure that r²SCAN relaxed in our DFT code, in a cell that a learned potential had quenched. A defect's structure is a minimum from a search about one site. It needn't be the lowest there, nor its charge the stable one. The cell has one defect for about 100 O, and a uniform background cancels any charge. Its O are matched to the perfect film's by the least movement, which also names any vacant site, and a distance from the defect is from the nearest of that site and its H. r²SCAN and LAK are meta-GGAs, and HSE06 is a screened hybrid. A shift is a core electron's binding energy, as XPS sees it, less its element's mean in the perfect cell. An initial-state shift has no hole, and is that of the depth of r²SCAN's 1s level, for the metals too. A shift with the hole comes from the cost in total energy of taking an electron from one atom's O 1s, In 3d, Ga 2p or Zn 2p shell and out of the cell, while the valence electrons relax, without spin, and the atoms and the other core electrons are held. That cost less the 1s level's depth is set against its mean over eight O, or two atoms of that metal, drawn at random from the perfect cell, and the difference is added to the initial-state shift. A defect's cell is aligned with the perfect one on the levels of the half of the atoms that lie furthest from the defect. The atoms described are any hydroxyl's O, the nearest metal to any H on metal and, where electrons are trapped, the nearby metal or pair of metals whose spheres gain most s electrons in r²SCAN. Beside an H, those must also match the metals that hold the electrons in our DFT code. If that leaves no O or no metal, the most changed one is added, which is that within 4 Å whose 1s level the defect moves most, up or down. In, Ga and Zn count as bonded to O within 2.65, 2.35 and 2.5 Å, and to H within 2.45, 2.2 and 2.25, and H to O within 1.3. An initial-state shift can have the wrong sign beside a defect: in our first 450 or so defects, r²SCAN's hole added 0.4 to 1.0 eV at a hydroxyl, and took 0.3 to 1.0 eV from a metal with trapped electrons, 0.2 ± 0.1 from a hydride's metal and 0.1 ± 0.2 from an O beside a vacancy. Beside a charged defect that was alone, with no free carriers, the shifts would be roughly 0.2 eV higher for each positive charge and lower for each negative one, which can be 100% of them, and that isn't added. The few drawn atoms leave the zero of the shifts with a hole unsure by about 0.04 eV, or 8% of a shift of 0.5 eV. In five defects' cells, a cutoff of 600 eV or four k-points moved r²SCAN's shifts by at most 0.01 eV, or 2% of their mean size. Between gases, such shifts were within about 5% of those of PySCF with all electrons, though each metal had only two or three gases. No larger cell was tried, and no second code has repeated a film. Against hydroxyls' measured O 1s shifts in eight crystalline hydroxides and oxyhydroxides, r²SCAN's were 14% (0.16 eV) off on average, mostly too small, which passes our bar of 25%. LAK's and HSE06's were 12% off. In amorphous InGaZnO₄, ZnGa₂O₄ and ZnAl₂O₄, seven separations of O 1s from a metal's line, less the same in that metal's own oxide, were 92% (0.23 eV) off in r²SCAN, which misses that bar, though the sources themselves scatter by 0.1 to 0.3 eV. The shifts of metal–metal bonds in GaSe and InSe had the right sign and were 33% too small, but are too few for a test. No shift at a vacancy or a hydride was checked. Sites with no such form, which can be most of them, give no value. Two sites that lead to one form count once, and a quantity is over those that have it in all its methods. The methods share their atoms, so they can agree on a difference that is only the sample's scatter."], "members": [{"member": "cooled at 3 K/ps", "note": "Over 9 values, with a standard error of about 0.10. In 1, the form leaves a lasting rearrangement of the film.", "r²SCAN": 0.29, "LAK": 0.28, "HSE06": 0.29}, {"member": "cooled at 10 K/ps", "note": "Over 17 values, with a standard error of about 0.09. In 4, the form leaves a lasting rearrangement of the film. In 1, the form lies over another that a wider search found at its site. In 1, the form relaxes to another structure in HSE06.", "r²SCAN": 0.35, "LAK": 0.34, "HSE06": 0.36}, {"member": "cooled at 270 K/ps", "note": "Over 8 values, with a standard error of about 0.13. In 3, the form leaves a lasting rearrangement of the film.", "r²SCAN": 0.23, "LAK": 0.23, "HSE06": 0.24}], "agreement": {"margin": 0.19, "all methods": {"on_each_member's_sign": {"agree": 3, "disagree": 0}, "on_each_pair's_order": {"agree": 0, "disagree": 0, "too_close_to_tell": 3}}, "LAK against r²SCAN": {"on_each_member's_sign": {"agree": 3, "disagree": 0}, "on_each_pair's_order": {"agree": 0, "disagree": 0, "too_close_to_tell": 3}, "mean_difference": -0.00667, "mean_absolute_difference_as_percent_of_the_mean_size": 2.3, "mean_absolute_difference_in_changes_between_members_as_percent_of_their_mean_size": null}, "HSE06 against r²SCAN": {"on_each_member's_sign": {"agree": 3, "disagree": 0}, "on_each_pair's_order": {"agree": 0, "disagree": 0, "too_close_to_tell": 3}, "mean_difference": 0.00667, "mean_absolute_difference_as_percent_of_the_mean_size": 2.3, "mean_absolute_difference_in_changes_between_members_as_percent_of_their_mean_size": null}}}, {"quantity": "the mean over a film of the Zn 2p shift of the nearest metal to an H on metal at charge −1 (with two electrons trapped on metals), with the hole, in eV", "methods_and_checks": ["Plane-wave PAW DFT in VASP 6.6.1, with the potentials In_d, Ga_d_GW, Zn, O and H, at 450 eV, in a periodic amorphous cell of about 72 metal atoms, made self-consistent at the one k-point (¼, ¼, ¼). Each run begins with a rough one in PBEsol, which in a charged cell gives a BRMIX warning, as it starts from neutral atoms. Every run is a single point at a structure that r²SCAN relaxed in our DFT code, in a cell that a learned potential had quenched. A defect's structure is a minimum from a search about one site. It needn't be the lowest there, nor its charge the stable one. The cell has one defect for about 100 O, and a uniform background cancels any charge. Its O are matched to the perfect film's by the least movement, which also names any vacant site, and a distance from the defect is from the nearest of that site and its H. r²SCAN and LAK are meta-GGAs, and HSE06 is a screened hybrid. A shift is a core electron's binding energy, as XPS sees it, less its element's mean in the perfect cell. An initial-state shift has no hole, and is that of the depth of r²SCAN's 1s level, for the metals too. A shift with the hole comes from the cost in total energy of taking an electron from one atom's O 1s, In 3d, Ga 2p or Zn 2p shell and out of the cell, while the valence electrons relax, without spin, and the atoms and the other core electrons are held. That cost less the 1s level's depth is set against its mean over eight O, or two atoms of that metal, drawn at random from the perfect cell, and the difference is added to the initial-state shift. A defect's cell is aligned with the perfect one on the levels of the half of the atoms that lie furthest from the defect. The atoms described are any hydroxyl's O, the nearest metal to any H on metal and, where electrons are trapped, the nearby metal or pair of metals whose spheres gain most s electrons in r²SCAN. Beside an H, those must also match the metals that hold the electrons in our DFT code. If that leaves no O or no metal, the most changed one is added, which is that within 4 Å whose 1s level the defect moves most, up or down. In, Ga and Zn count as bonded to O within 2.65, 2.35 and 2.5 Å, and to H within 2.45, 2.2 and 2.25, and H to O within 1.3. An initial-state shift can have the wrong sign beside a defect: in our first 450 or so defects, r²SCAN's hole added 0.4 to 1.0 eV at a hydroxyl, and took 0.3 to 1.0 eV from a metal with trapped electrons, 0.2 ± 0.1 from a hydride's metal and 0.1 ± 0.2 from an O beside a vacancy. Beside a charged defect that was alone, with no free carriers, the shifts would be roughly 0.2 eV higher for each positive charge and lower for each negative one, which can be 100% of them, and that isn't added. The few drawn atoms leave the zero of the shifts with a hole unsure by about 0.04 eV, or 8% of a shift of 0.5 eV. In five defects' cells, a cutoff of 600 eV or four k-points moved r²SCAN's shifts by at most 0.01 eV, or 2% of their mean size. Between gases, such shifts were within about 5% of those of PySCF with all electrons, though each metal had only two or three gases. No larger cell was tried, and no second code has repeated a film. Against hydroxyls' measured O 1s shifts in eight crystalline hydroxides and oxyhydroxides, r²SCAN's were 14% (0.16 eV) off on average, mostly too small, which passes our bar of 25%. LAK's and HSE06's were 12% off. In amorphous InGaZnO₄, ZnGa₂O₄ and ZnAl₂O₄, seven separations of O 1s from a metal's line, less the same in that metal's own oxide, were 92% (0.23 eV) off in r²SCAN, which misses that bar, though the sources themselves scatter by 0.1 to 0.3 eV. The shifts of metal–metal bonds in GaSe and InSe had the right sign and were 33% too small, but are too few for a test. No shift at a vacancy or a hydride was checked. Sites with no such form, which can be most of them, give no value. Two sites that lead to one form count once, and a quantity is over those that have it in all its methods. The methods share their atoms, so they can agree on a difference that is only the sample's scatter."], "members": [{"member": "cooled at 3 K/ps", "note": "Over 14 values, with a standard error of about 0.05. In 5, the form lies over another that a wider search found at its site. In 14, the form is of a sort that in HSE06 is almost never as stable as charge +1, except in Ga-rich films with no In. In 5, the form is shallow in r²SCAN, and may ionise in a larger cell. In 1, the form leaves a lasting rearrangement of the film.", "r²SCAN": 0.05, "LAK": 0.02, "HSE06": 0.02}, {"member": "cooled at 10 K/ps", "note": "Over 24 values, with a standard error of about 0.05. In 10, the form is shallow in r²SCAN, and may ionise in a larger cell. In 24, the form is of a sort that in HSE06 is almost never as stable as charge +1, except in Ga-rich films with no In. In 14, the form lies over another that a wider search found at its site. In 4, the form leaves a lasting rearrangement of the film.", "r²SCAN": 0.03, "LAK": 0.01, "HSE06": 0.01}, {"member": "cooled at 270 K/ps", "note": "Over 9 values, with a standard error of about 0.07. In 9, the form is of a sort that in HSE06 is almost never as stable as charge +1, except in Ga-rich films with no In. In 6, the form leaves a lasting rearrangement of the film. In 5, the form is shallow in r²SCAN, and may ionise in a larger cell. In 3, the form lies over another that a wider search found at its site.", "r²SCAN": 0.25, "LAK": 0.23, "HSE06": 0.22}], "agreement": {"margin": 0.1, "all methods": {"on_each_member's_sign": {"agree": 1, "disagree": 0, "too_close_to_tell": 2}, "on_each_pair's_order": {"agree": 2, "disagree": 0, "too_close_to_tell": 1}}, "LAK against r²SCAN": {"on_each_member's_sign": {"agree": 1, "disagree": 0, "too_close_to_tell": 2}, "on_each_pair's_order": {"agree": 2, "disagree": 0, "too_close_to_tell": 1}, "mean_difference": -0.0233, "mean_absolute_difference_as_percent_of_the_mean_size": 21.2, "mean_absolute_difference_in_changes_between_members_as_percent_of_their_mean_size": 4.5}, "HSE06 against r²SCAN": {"on_each_member's_sign": {"agree": 1, "disagree": 0, "too_close_to_tell": 2}, "on_each_pair's_order": {"agree": 2, "disagree": 0, "too_close_to_tell": 1}, "mean_difference": -0.0267, "mean_absolute_difference_as_percent_of_the_mean_size": 24.2, "mean_absolute_difference_in_changes_between_members_as_percent_of_their_mean_size": 4.5}}}, {"quantity": "the mean over a film of the change from the perfect film in the mean initial-state shift of the O within 4 Å of the defect at charge +1, in eV", "methods_and_checks": ["Plane-wave PAW DFT in VASP 6.6.1, with the potentials In_d, Ga_d_GW, Zn, O and H, at 450 eV, in a periodic amorphous cell of about 72 metal atoms, made self-consistent at the one k-point (¼, ¼, ¼). Each run begins with a rough one in PBEsol, which in a charged cell gives a BRMIX warning, as it starts from neutral atoms. Every run is a single point at a structure that r²SCAN relaxed in our DFT code, in a cell that a learned potential had quenched. A defect's structure is a minimum from a search about one site. It needn't be the lowest there, nor its charge the stable one. The cell has one defect for about 100 O, and a uniform background cancels any charge. Its O are matched to the perfect film's by the least movement, which also names any vacant site, and a distance from the defect is from the nearest of that site and its H. r²SCAN and LAK are meta-GGAs, and HSE06 is a screened hybrid. A shift is a core electron's binding energy, as XPS sees it, less its element's mean in the perfect cell. An initial-state shift has no hole, and is that of the depth of r²SCAN's 1s level, for the metals too. A shift with the hole comes from the cost in total energy of taking an electron from one atom's O 1s, In 3d, Ga 2p or Zn 2p shell and out of the cell, while the valence electrons relax, without spin, and the atoms and the other core electrons are held. That cost less the 1s level's depth is set against its mean over eight O, or two atoms of that metal, drawn at random from the perfect cell, and the difference is added to the initial-state shift. A defect's cell is aligned with the perfect one on the levels of the half of the atoms that lie furthest from the defect. The atoms described are any hydroxyl's O, the nearest metal to any H on metal and, where electrons are trapped, the nearby metal or pair of metals whose spheres gain most s electrons in r²SCAN. Beside an H, those must also match the metals that hold the electrons in our DFT code. If that leaves no O or no metal, the most changed one is added, which is that within 4 Å whose 1s level the defect moves most, up or down. In, Ga and Zn count as bonded to O within 2.65, 2.35 and 2.5 Å, and to H within 2.45, 2.2 and 2.25, and H to O within 1.3. An initial-state shift can have the wrong sign beside a defect: in our first 450 or so defects, r²SCAN's hole added 0.4 to 1.0 eV at a hydroxyl, and took 0.3 to 1.0 eV from a metal with trapped electrons, 0.2 ± 0.1 from a hydride's metal and 0.1 ± 0.2 from an O beside a vacancy. Beside a charged defect that was alone, with no free carriers, the shifts would be roughly 0.2 eV higher for each positive charge and lower for each negative one, which can be 100% of them, and that isn't added. The few drawn atoms leave the zero of the shifts with a hole unsure by about 0.04 eV, or 8% of a shift of 0.5 eV. In five defects' cells, a cutoff of 600 eV or four k-points moved r²SCAN's shifts by at most 0.01 eV, or 2% of their mean size. Between gases, such shifts were within about 5% of those of PySCF with all electrons, though each metal had only two or three gases. No larger cell was tried, and no second code has repeated a film. Against hydroxyls' measured O 1s shifts in eight crystalline hydroxides and oxyhydroxides, r²SCAN's were 14% (0.16 eV) off on average, mostly too small, which passes our bar of 25%. LAK's and HSE06's were 12% off. In amorphous InGaZnO₄, ZnGa₂O₄ and ZnAl₂O₄, seven separations of O 1s from a metal's line, less the same in that metal's own oxide, were 92% (0.23 eV) off in r²SCAN, which misses that bar, though the sources themselves scatter by 0.1 to 0.3 eV. The shifts of metal–metal bonds in GaSe and InSe had the right sign and were 33% too small, but are too few for a test. No shift at a vacancy or a hydride was checked. Sites with no such form, which can be most of them, give no value. Two sites that lead to one form count once, and a quantity is over those that have it in all its methods. The methods share their atoms, so they can agree on a difference that is only the sample's scatter."], "members": [{"member": "cooled at 3 K/ps", "note": "Over 24 values, with a standard error of about 0.02. In 7, the form leaves a lasting rearrangement of the film.", "r²SCAN": 0.09}, {"member": "cooled at 10 K/ps", "note": "Over 48 values, with a standard error of about 0.01. In 10, the form leaves a lasting rearrangement of the film. In 4, the form lies over another that a wider search found at its site. In 2, the form relaxes to another structure in HSE06.", "r²SCAN": 0.11}, {"member": "cooled at 270 K/ps", "note": "Over 24 values, with a standard error of about 0.03. In 7, the form leaves a lasting rearrangement of the film.", "r²SCAN": 0.11}]}, {"quantity": "the mean over a film of the change from the perfect film in the mean initial-state shift of the O within 4 Å of the defect at charge −1 (with two electrons trapped on metals), in eV", "methods_and_checks": ["Plane-wave PAW DFT in VASP 6.6.1, with the potentials In_d, Ga_d_GW, Zn, O and H, at 450 eV, in a periodic amorphous cell of about 72 metal atoms, made self-consistent at the one k-point (¼, ¼, ¼). Each run begins with a rough one in PBEsol, which in a charged cell gives a BRMIX warning, as it starts from neutral atoms. Every run is a single point at a structure that r²SCAN relaxed in our DFT code, in a cell that a learned potential had quenched. A defect's structure is a minimum from a search about one site. It needn't be the lowest there, nor its charge the stable one. The cell has one defect for about 100 O, and a uniform background cancels any charge. Its O are matched to the perfect film's by the least movement, which also names any vacant site, and a distance from the defect is from the nearest of that site and its H. r²SCAN and LAK are meta-GGAs, and HSE06 is a screened hybrid. A shift is a core electron's binding energy, as XPS sees it, less its element's mean in the perfect cell. An initial-state shift has no hole, and is that of the depth of r²SCAN's 1s level, for the metals too. A shift with the hole comes from the cost in total energy of taking an electron from one atom's O 1s, In 3d, Ga 2p or Zn 2p shell and out of the cell, while the valence electrons relax, without spin, and the atoms and the other core electrons are held. That cost less the 1s level's depth is set against its mean over eight O, or two atoms of that metal, drawn at random from the perfect cell, and the difference is added to the initial-state shift. A defect's cell is aligned with the perfect one on the levels of the half of the atoms that lie furthest from the defect. The atoms described are any hydroxyl's O, the nearest metal to any H on metal and, where electrons are trapped, the nearby metal or pair of metals whose spheres gain most s electrons in r²SCAN. Beside an H, those must also match the metals that hold the electrons in our DFT code. If that leaves no O or no metal, the most changed one is added, which is that within 4 Å whose 1s level the defect moves most, up or down. In, Ga and Zn count as bonded to O within 2.65, 2.35 and 2.5 Å, and to H within 2.45, 2.2 and 2.25, and H to O within 1.3. An initial-state shift can have the wrong sign beside a defect: in our first 450 or so defects, r²SCAN's hole added 0.4 to 1.0 eV at a hydroxyl, and took 0.3 to 1.0 eV from a metal with trapped electrons, 0.2 ± 0.1 from a hydride's metal and 0.1 ± 0.2 from an O beside a vacancy. Beside a charged defect that was alone, with no free carriers, the shifts would be roughly 0.2 eV higher for each positive charge and lower for each negative one, which can be 100% of them, and that isn't added. The few drawn atoms leave the zero of the shifts with a hole unsure by about 0.04 eV, or 8% of a shift of 0.5 eV. In five defects' cells, a cutoff of 600 eV or four k-points moved r²SCAN's shifts by at most 0.01 eV, or 2% of their mean size. Between gases, such shifts were within about 5% of those of PySCF with all electrons, though each metal had only two or three gases. No larger cell was tried, and no second code has repeated a film. Against hydroxyls' measured O 1s shifts in eight crystalline hydroxides and oxyhydroxides, r²SCAN's were 14% (0.16 eV) off on average, mostly too small, which passes our bar of 25%. LAK's and HSE06's were 12% off. In amorphous InGaZnO₄, ZnGa₂O₄ and ZnAl₂O₄, seven separations of O 1s from a metal's line, less the same in that metal's own oxide, were 92% (0.23 eV) off in r²SCAN, which misses that bar, though the sources themselves scatter by 0.1 to 0.3 eV. The shifts of metal–metal bonds in GaSe and InSe had the right sign and were 33% too small, but are too few for a test. No shift at a vacancy or a hydride was checked. Sites with no such form, which can be most of them, give no value. Two sites that lead to one form count once, and a quantity is over those that have it in all its methods. The methods share their atoms, so they can agree on a difference that is only the sample's scatter."], "members": [{"member": "cooled at 3 K/ps", "note": "Over 29 values, with a standard error of about 0.01. In 13, the form is shallow in r²SCAN, and may ionise in a larger cell. In 16, the form lies over another that a wider search found at its site. In 29, the form is of a sort that in HSE06 is almost never as stable as charge +1, except in Ga-rich films with no In. In 3, the form leaves a lasting rearrangement of the film.", "r²SCAN": -0.1}, {"member": "cooled at 10 K/ps", "note": "Over 66 values, with a standard error of about 0.01. In 13, the form leaves a lasting rearrangement of the film. In 44, the form lies over another that a wider search found at its site. In 66, the form is of a sort that in HSE06 is almost never as stable as charge +1, except in Ga-rich films with no In. In 36, the form is shallow in r²SCAN, and may ionise in a larger cell. In 2, the form relaxes to another structure in HSE06.", "r²SCAN": -0.06}, {"member": "cooled at 270 K/ps", "note": "Over 26 values, with a standard error of about 0.02. In 13, the form leaves a lasting rearrangement of the film. In 26, the form is of a sort that in HSE06 is almost never as stable as charge +1, except in Ga-rich films with no In. In 16, the form is shallow in r²SCAN, and may ionise in a larger cell. In 10, the form lies over another that a wider search found at its site. In 1, the form relaxes to another structure in HSE06.", "r²SCAN": -0.05}]}, {"quantity": "the mean over a film of the change from the perfect film in the number of the cell's O with an initial-state shift of over +0.8 eV at charge +1", "methods_and_checks": ["Plane-wave PAW DFT in VASP 6.6.1, with the potentials In_d, Ga_d_GW, Zn, O and H, at 450 eV, in a periodic amorphous cell of about 72 metal atoms, made self-consistent at the one k-point (¼, ¼, ¼). Each run begins with a rough one in PBEsol, which in a charged cell gives a BRMIX warning, as it starts from neutral atoms. Every run is a single point at a structure that r²SCAN relaxed in our DFT code, in a cell that a learned potential had quenched. A defect's structure is a minimum from a search about one site. It needn't be the lowest there, nor its charge the stable one. The cell has one defect for about 100 O, and a uniform background cancels any charge. Its O are matched to the perfect film's by the least movement, which also names any vacant site, and a distance from the defect is from the nearest of that site and its H. r²SCAN and LAK are meta-GGAs, and HSE06 is a screened hybrid. A shift is a core electron's binding energy, as XPS sees it, less its element's mean in the perfect cell. An initial-state shift has no hole, and is that of the depth of r²SCAN's 1s level, for the metals too. A shift with the hole comes from the cost in total energy of taking an electron from one atom's O 1s, In 3d, Ga 2p or Zn 2p shell and out of the cell, while the valence electrons relax, without spin, and the atoms and the other core electrons are held. That cost less the 1s level's depth is set against its mean over eight O, or two atoms of that metal, drawn at random from the perfect cell, and the difference is added to the initial-state shift. A defect's cell is aligned with the perfect one on the levels of the half of the atoms that lie furthest from the defect. The atoms described are any hydroxyl's O, the nearest metal to any H on metal and, where electrons are trapped, the nearby metal or pair of metals whose spheres gain most s electrons in r²SCAN. Beside an H, those must also match the metals that hold the electrons in our DFT code. If that leaves no O or no metal, the most changed one is added, which is that within 4 Å whose 1s level the defect moves most, up or down. In, Ga and Zn count as bonded to O within 2.65, 2.35 and 2.5 Å, and to H within 2.45, 2.2 and 2.25, and H to O within 1.3. An initial-state shift can have the wrong sign beside a defect: in our first 450 or so defects, r²SCAN's hole added 0.4 to 1.0 eV at a hydroxyl, and took 0.3 to 1.0 eV from a metal with trapped electrons, 0.2 ± 0.1 from a hydride's metal and 0.1 ± 0.2 from an O beside a vacancy. Beside a charged defect that was alone, with no free carriers, the shifts would be roughly 0.2 eV higher for each positive charge and lower for each negative one, which can be 100% of them, and that isn't added. The few drawn atoms leave the zero of the shifts with a hole unsure by about 0.04 eV, or 8% of a shift of 0.5 eV. In five defects' cells, a cutoff of 600 eV or four k-points moved r²SCAN's shifts by at most 0.01 eV, or 2% of their mean size. Between gases, such shifts were within about 5% of those of PySCF with all electrons, though each metal had only two or three gases. No larger cell was tried, and no second code has repeated a film. Against hydroxyls' measured O 1s shifts in eight crystalline hydroxides and oxyhydroxides, r²SCAN's were 14% (0.16 eV) off on average, mostly too small, which passes our bar of 25%. LAK's and HSE06's were 12% off. In amorphous InGaZnO₄, ZnGa₂O₄ and ZnAl₂O₄, seven separations of O 1s from a metal's line, less the same in that metal's own oxide, were 92% (0.23 eV) off in r²SCAN, which misses that bar, though the sources themselves scatter by 0.1 to 0.3 eV. The shifts of metal–metal bonds in GaSe and InSe had the right sign and were 33% too small, but are too few for a test. No shift at a vacancy or a hydride was checked. Sites with no such form, which can be most of them, give no value. Two sites that lead to one form count once, and a quantity is over those that have it in all its methods. The methods share their atoms, so they can agree on a difference that is only the sample's scatter."], "members": [{"member": "cooled at 3 K/ps", "note": "Over 24 values, with a standard error of about 0.27. In 7, the form leaves a lasting rearrangement of the film.", "r²SCAN": 0.25}, {"member": "cooled at 10 K/ps", "note": "Over 48 values, with a standard error of about 0.13. In 10, the form leaves a lasting rearrangement of the film. In 4, the form lies over another that a wider search found at its site. In 2, the form relaxes to another structure in HSE06.", "r²SCAN": 0.65}, {"member": "cooled at 270 K/ps", "note": "Over 24 values, with a standard error of about 0.23. In 7, the form leaves a lasting rearrangement of the film.", "r²SCAN": 0.04}]}, {"quantity": "the mean over a film of the change from the perfect film in the number of the cell's O with an initial-state shift of over +0.8 eV at charge −1 (with two electrons trapped on metals)", "methods_and_checks": ["Plane-wave PAW DFT in VASP 6.6.1, with the potentials In_d, Ga_d_GW, Zn, O and H, at 450 eV, in a periodic amorphous cell of about 72 metal atoms, made self-consistent at the one k-point (¼, ¼, ¼). Each run begins with a rough one in PBEsol, which in a charged cell gives a BRMIX warning, as it starts from neutral atoms. Every run is a single point at a structure that r²SCAN relaxed in our DFT code, in a cell that a learned potential had quenched. A defect's structure is a minimum from a search about one site. It needn't be the lowest there, nor its charge the stable one. The cell has one defect for about 100 O, and a uniform background cancels any charge. Its O are matched to the perfect film's by the least movement, which also names any vacant site, and a distance from the defect is from the nearest of that site and its H. r²SCAN and LAK are meta-GGAs, and HSE06 is a screened hybrid. A shift is a core electron's binding energy, as XPS sees it, less its element's mean in the perfect cell. An initial-state shift has no hole, and is that of the depth of r²SCAN's 1s level, for the metals too. A shift with the hole comes from the cost in total energy of taking an electron from one atom's O 1s, In 3d, Ga 2p or Zn 2p shell and out of the cell, while the valence electrons relax, without spin, and the atoms and the other core electrons are held. That cost less the 1s level's depth is set against its mean over eight O, or two atoms of that metal, drawn at random from the perfect cell, and the difference is added to the initial-state shift. A defect's cell is aligned with the perfect one on the levels of the half of the atoms that lie furthest from the defect. The atoms described are any hydroxyl's O, the nearest metal to any H on metal and, where electrons are trapped, the nearby metal or pair of metals whose spheres gain most s electrons in r²SCAN. Beside an H, those must also match the metals that hold the electrons in our DFT code. If that leaves no O or no metal, the most changed one is added, which is that within 4 Å whose 1s level the defect moves most, up or down. In, Ga and Zn count as bonded to O within 2.65, 2.35 and 2.5 Å, and to H within 2.45, 2.2 and 2.25, and H to O within 1.3. An initial-state shift can have the wrong sign beside a defect: in our first 450 or so defects, r²SCAN's hole added 0.4 to 1.0 eV at a hydroxyl, and took 0.3 to 1.0 eV from a metal with trapped electrons, 0.2 ± 0.1 from a hydride's metal and 0.1 ± 0.2 from an O beside a vacancy. Beside a charged defect that was alone, with no free carriers, the shifts would be roughly 0.2 eV higher for each positive charge and lower for each negative one, which can be 100% of them, and that isn't added. The few drawn atoms leave the zero of the shifts with a hole unsure by about 0.04 eV, or 8% of a shift of 0.5 eV. In five defects' cells, a cutoff of 600 eV or four k-points moved r²SCAN's shifts by at most 0.01 eV, or 2% of their mean size. Between gases, such shifts were within about 5% of those of PySCF with all electrons, though each metal had only two or three gases. No larger cell was tried, and no second code has repeated a film. Against hydroxyls' measured O 1s shifts in eight crystalline hydroxides and oxyhydroxides, r²SCAN's were 14% (0.16 eV) off on average, mostly too small, which passes our bar of 25%. LAK's and HSE06's were 12% off. In amorphous InGaZnO₄, ZnGa₂O₄ and ZnAl₂O₄, seven separations of O 1s from a metal's line, less the same in that metal's own oxide, were 92% (0.23 eV) off in r²SCAN, which misses that bar, though the sources themselves scatter by 0.1 to 0.3 eV. The shifts of metal–metal bonds in GaSe and InSe had the right sign and were 33% too small, but are too few for a test. No shift at a vacancy or a hydride was checked. Sites with no such form, which can be most of them, give no value. Two sites that lead to one form count once, and a quantity is over those that have it in all its methods. The methods share their atoms, so they can agree on a difference that is only the sample's scatter."], "members": [{"member": "cooled at 3 K/ps", "note": "Over 29 values, with a standard error of about 0.18. In 13, the form is shallow in r²SCAN, and may ionise in a larger cell. In 16, the form lies over another that a wider search found at its site. In 29, the form is of a sort that in HSE06 is almost never as stable as charge +1, except in Ga-rich films with no In. In 3, the form leaves a lasting rearrangement of the film.", "r²SCAN": -0.24}, {"member": "cooled at 10 K/ps", "note": "Over 66 values, with a standard error of about 0.11. In 13, the form leaves a lasting rearrangement of the film. In 44, the form lies over another that a wider search found at its site. In 66, the form is of a sort that in HSE06 is almost never as stable as charge +1, except in Ga-rich films with no In. In 36, the form is shallow in r²SCAN, and may ionise in a larger cell. In 2, the form relaxes to another structure in HSE06.", "r²SCAN": 0.06}, {"member": "cooled at 270 K/ps", "note": "Over 26 values, with a standard error of about 0.29. In 13, the form leaves a lasting rearrangement of the film. In 26, the form is of a sort that in HSE06 is almost never as stable as charge +1, except in Ga-rich films with no In. In 16, the form is shallow in r²SCAN, and may ionise in a larger cell. In 10, the form lies over another that a wider search found at its site. In 1, the form relaxes to another structure in HSE06.", "r²SCAN": -0.92}]}]}